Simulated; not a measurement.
{"formula": "Y5Rh4Ir", "space_group": "P4/mmm", "property": "relaxed structure and formation energy", "method": {"name": "r²SCAN", "program": "dft", "known_error": "On alloys and other crystals with few anions or none in our tests, it missed measured formation enthalpies by 0.05 eV per atom and volumes by 1.5% on average. Its competing phases and elements may have used any of our builds. Put on one zero, their energies agreed within 0.13 meV per atom in nine of ten, but about one magnetic run in fifty ended in another state."}, "notes": ["A learned potential took the relaxation's first steps, and DFT finished it. No distortion of lower symmetry was looked for, except any that an order of spins or orbitals brings, so the crystal may be unstable against one.", "The values with spin–orbit coupling rest on a further run, with no atom moved and the spins started along c. All the others leave it out.", "The hull is built from a list of measured and predicted phases of these elements, in the same method. Most of those were relaxed by a learned potential and then loosely by DFT, which in a few left the potential's cell as it was.", "In our tests the cohesive energies of 22 transition metals missed by 0.4 eV per atom on average, and a compound carries its elements' errors in proportion.", "The states at the Fermi level are averaged over about 0.1 eV.", "A label such as Y1 counts that element's sites, in the structure's order.", "The formation energy is relative to hcp Y (ferromagnetic in r²SCAN, unlike the real metal; the moments lower that metal by about 40 meV per Y atom), fcc Rh and fcc Ir.", "Our list of phases has no other structure of this formula, so none was compared."], "caution": "Some of these results are doubtful; see the notes after them.", "structure": {"cell": {"a": 3.422, "c": 17.025}, "sites": [["Y", "1a", 0, 0, 0], ["Y", "2g", 0, 0, 0.1999], ["Y", "2g", 0, 0, 0.4004], ["Rh", "2h", 0.5, 0.5, 0.0999], ["Rh", "2h", 0.5, 0.5, 0.2989], ["Ir", "1d", 0.5, 0.5, 0.5]], "relaxed_in": "r²SCAN", "before_relaxation": {"source": "a calculated one from the Alexandria database", "space_group": "P4/mmm", "cell": {"a": 3.391, "c": 17.658}, "sites": [["Y", "1a", 0, 0, 0], ["Y", "2g", 0, 0, 0.1999], ["Y", "2g", 0, 0, 0.4008], ["Rh", "2h", 0.5, 0.5, 0.0998], ["Rh", "2h", 0.5, 0.5, 0.299], ["Ir", "1d", 0.5, 0.5, 0.5]]}}, "values": {"formation_energy_eV_per_atom": -0.874, "energy_above_hull_meV_per_atom": 7, "cohesive_energy_eV_per_atom": 5.82, "band_gap_eV": 0.0, "states_at_fermi_level_per_eV_per_atom": 0.4, "unenhanced_sommerfeld_coefficient_mJ_per_K2_per_mol_of_atoms": 0.94, "density_g_per_cm3": 8.73, "volume_Å3_per_atom": 19.94, "magnetic_order": "ferromagnetic", "kind_of_order_is_decided_in_this_method": false, "net_moment_μB_per_formula_unit": 0.18, "formation_energy_with_spin_orbit_eV_per_atom": -0.867, "band_gap_with_spin_orbit_eV": 0.0, "states_at_fermi_level_with_spin_orbit_per_eV_per_atom": 0.4, "dimensions_of_bonding": 3, "is_polar": false, "nearest_neighbours_Å": {"Y–Ir": 2.95, "Y–Rh": 2.95}, "neighbours": {"Y1": "8 Rh at 2.96 Å and 6 Y (2 at 3.40 and 4 at 3.42 Å)", "Y2": "8 Rh (4 at 2.95 and 4 at 2.96 Å) and 6 Y (1 at 3.40, 1 at 3.41 and 4 at 3.42 Å)", "Y3": "4 Ir at 2.95 Å, 4 Rh at 2.97 Å and 6 Y (1 at 3.39, 1 at 3.41 and 4 at 3.42 Å)", "Rh1": "8 Y at 2.96 Å and 6 Rh (1 at 3.39, 1 at 3.40 and 4 at 3.42 Å)", "Rh2": "8 Y (4 at 2.95 and 4 at 2.97 Å), 5 Rh (1 at 3.39 and 4 at 3.42 Å) and 1 Ir at 3.42 Å", "Ir": "8 Y at 2.95 Å, 4 Ir at 3.42 Å and 2 Rh at 3.42 Å"}, "lowest_mixture_of_other_formulas": [{"formula": "Y3Rh2Ir", "space_group": "P-3m1", "share_of_atoms": 0.6, "formation_energy_eV_per_atom": -0.886, "structure_is_from": "Alexandria"}, {"formula": "YRh", "space_group": "Pm-3m", "share_of_atoms": 0.4, "formation_energy_eV_per_atom": -0.874, "structure_is_from": "the Materials Project"}], "energy_above_that_mixture_meV_per_atom": 7}, "notes_on_the_results": {"notes": ["The relaxed crystal is itself among the listed phases, one from Alexandria.", "The magnetic order is undecided, since the lowest states are too close to rank with confidence. DFT often gives a metal weak moments that the real one lacks, so this one's may not be real."]}, "run_times": {"relaxation_and_ground_state": ["The learned potential PET-MAD, first guess at the structure, which DFT may not use (10 atoms): 13 s on 4 vCPUs (AMD EPYC).", "r²SCAN single point, 9 runs: from 10 s (10 atoms, 162 k-points, light settings) to 46 s (20 atoms, 81 k-points, spin-polarised, light settings) on 4 vCPUs (AMD EPYC), summing to 4.1 min.", "r²SCAN single point, 5 runs (spin-polarised): from 17 s (20 atoms, 100 k-points, light settings) to 99 s (40 atoms, 72 k-points, light settings) on 16 vCPUs (AMD EPYC), summing to 3.6 min.", "r²SCAN relaxation (10 atoms, 256 k-points, spin-polarised, 5 steps): 26 s on 16 vCPUs (AMD EPYC).", "r²SCAN single point (20 atoms, 100 k-points, spin-polarised, light settings): 28 s on 16 vCPUs (AMD EPYC).", "r²SCAN single point with band energies (10 atoms, 400 k-points, bands at 126 k-points, spin-polarised): 20 s on 16 vCPUs (AMD EPYC).", "r²SCAN single point with density of states (10 atoms, 98 k-points, 784-point k-mesh for the density of states, spin-polarised): 18 s on 16 vCPUs (AMD EPYC).", "r²SCAN+SOC single point with density of states (10 atoms, 98 k-points, 784-point k-mesh for the density of states): 37 s on 16 vCPUs (AMD EPYC).", "Together these used 1.8 vCPU-hours."]}}